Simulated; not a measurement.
{"material": "amorphous Ge₂₁Se₄₆S₃₃", "family": "selector and phase-change alloys", "design": {"base": "Se", "second": "Ge", "second_percent": 21, "third": "S", "third_percent": 33, "fourth": null, "fourth_percent": 0}, "nominal_atomic_percent": {"Ge": 21.0, "S": 33.0, "Se": 46.0}, "method": "One cell of this glass, which learned potentials quenched from the melt and DFT then relaxed. One cell's values scatter about the glass's. The melts were cooled under a load, which was chosen to bring six trial glasses near their measured densities. So fast a quench leaves more disorder than a real glass has, and the composition may really crystallise or unmix. VASP then calculated the cells in r²SCAN+rVV10 at one k-point, without spin. A cell counts as relaxed if no force is over 0.15 eV/Å. A learned potential proposes how the ions follow a strain or a field, and directions in which it slides are pinned. That can leave one cell's modulus a fifth too high. The moduli are Voigt's averages, an upper bound. Neighbours are counted within 0.4 Å of the sum of their covalent radii but not across four-membered rings, and their means are over the atoms. The mean bond length averages each kind of bond's median. The formation energy is from the elements' crystals and molecules, whose runs had their own cutoff and k-meshes, with no correction. The electrons' responses are plain r²SCAN's. The spectrum is of independent electrons on a finer mesh, with the empty bands raised by HSE06's shift. Tauc's line is fitted where α is 100,000 to 400,000 per cm. The index is at 1550 nm, from that spectrum alone. The index leaves out the defects' absorption, below the Tauc gap or under 0.25 eV in r²SCAN. A nearly gapless cell's index can be a fifth from the others'.", "check_against_measurements": {"summary": "Against measurements on chalcogenide films and glasses, this method's mean error, and its root-mean-square error in a change, were: density 3% low and 4% (32 cases, and 1 with no value); Young's modulus 14% low and 20% (32 cases); index 7% high and 11% (18 cases); dielectric constant κ 4% high and 24% (8 cases, and 2 with no value); Tauc gap 22% low and 29% (27 cases). Over amorphous materials of all sorts, they were 1% high and 2% for 50 bond lengths, and 1% high and 13% for 53 coordination numbers. Between like materials the Tauc gap did no better than predicting no change. There were too few cases to judge dielectric constant κ. No formation energy or thermal conductivity was compared.", "properties": {"density": {"bar": "met", "least_change_taken_as_resolved": "10%"}, "Young's modulus": {"bar": "missed, with an error in a change of 20%, against a bar of 13% and 44% for predicting no change", "least_change_taken_as_resolved": "22%"}, "refractive index": {"bar": "missed, with an error in a change of 11%, against a bar of 3.5% and 22% for predicting no change", "least_change_taken_as_resolved": "13%"}, "mean bond length": {"bar": "missed, with an error in a change of 2.7% among films, against a bar of 2% and 22% for predicting no change", "least_change_taken_as_resolved": "4%"}, "mean coordination number": {"bar": "missed, with an error in a change of 13% (15% among films), against a bar of 10% and 69% for predicting no change", "least_change_taken_as_resolved": "17%"}}, "failed": {"Tauc gap, between like materials": "an error in a change of 29%, against a bar of 9% and 24% for predicting no change"}}, "atoms_in_the_cell": {"Ge": 21, "S": 33, "Se": 46}, "density_g_per_cm3": 3.43, "youngs_modulus_gpa": 12.412, "mean_coordination": 2.42, "mean_bond_length_angstrom": 2.295, "formation_energy_ev_per_atom": -0.13, "static_dielectric_constant": 6.416, "refractive_index": 2.257, "tauc_gap_ev": 2.056, "bulk_modulus_gpa": 8.665, "shear_modulus_gpa": 4.92, "electronic_dielectric_constant": 5.107, "hse06_gap_between_levels_at_gamma_ev": 2.132, "failures": [], "structure_from_the_learned_potential": {"cubic_cell_side_angstrom": 14.463, "positions_angstrom": {"Ge": [[4.804, 7.842, 5.188], [7.072, 0.422, 7.299], [8.394, 3.142, 13.869], [2.38, 1.351, 3.679], [14.264, 1.382, 2.215], [4.945, 1.686, 5.046], [1.794, 7.516, 3.327], [5.343, 5.956, 10.723], [1.201, 11.375, 11.99], [7.161, 6.778, 3.868], [4.913, 3.676, 13.342], [13.791, 5.054, 11.198], [9.687, 5.05, 2.239], [9.517, 12.383, 6.725], [11.734, 2.473, 1.273], [2.058, 10.041, 5.628], [10.436, 1.205, 7.089], [4.951, 3.231, 8.189], [2.737, 3.969, 10.659], [13.269, 8.65, 5.118], [12.916, 3.188, 8.281]], "S": [[5.636, 8.232, 3.141], [3.143, 6.148, 10.913], [6.037, 5.538, 12.823], [13.69, 12.792, 0.014], [2.981, 3.814, 14.459], [2.053, 12.252, 5.847], [11.299, 11.721, 7.886], [6.696, 7.009, 6.056], [8.193, 8.458, 12.831], [8.48, 2.111, 7.579], [12.265, 10.436, 4.19], [8.202, 3.019, 11.595], [0.381, 9.026, 6.677], [2.971, 0.921, 5.773], [13.707, 2.257, 0.234], [2.798, 3.688, 8.459], [11.802, 2.215, 9.965], [6.551, 0.172, 5.139], [10.278, 14.096, 5.508], [11.831, 8.32, 8.35], [4.236, 2.551, 11.536], [13.914, 10.811, 0.392], [4.381, 1.932, 2.901], [7.301, 11.346, 4.446], [0.776, 2.881, 3.561], [8.71, 1.121, 11.209], [7.805, 12.922, 8.075], [2.202, 9.692, 3.435], [8.907, 10.636, 5.436], [1.038, 0.922, 9.069], [3.027, 12.488, 11.289], [11.837, 4.565, 2.066], [6.357, 4.62, 9.247]], "Se": [[8.524, 3.526, 3.608], [0.236, 6.926, 12.359], [11.696, 4.559, 12.243], [13.598, 5.391, 8.843], [5.197, 0.897, 8.651], [0.1, 1.796, 7.297], [6.589, 13.226, 1.509], [0.751, 3.252, 11.696], [5.846, 9.924, 0.087], [1.557, 10.462, 14.187], [3.521, 5.015, 1.745], [13.956, 6.997, 3.545], [9.493, 7.418, 11.225], [13.748, 12.844, 12.246], [9.423, 7.201, 3.245], [13.516, 8.673, 11.335], [2.611, 12.317, 9.101], [8.166, 12.298, 11.697], [5.524, 3.765, 5.978], [11.553, 0.238, 9.003], [6.341, 7.997, 10.001], [10.49, 9.948, 8.985], [4.167, 9.607, 6.625], [2.497, 7.064, 1.113], [11.31, 6.863, 12.553], [13.772, 11.945, 3.63], [4.826, 11.697, 1.306], [1.458, 14.167, 2.238], [3.007, 6.289, 4.968], [10.871, 10.694, 13.258], [11.402, 7.655, 6.285], [11.516, 3.195, 6.361], [0.449, 13.256, 9.025], [9.935, 1.498, 0.113], [6.956, 14.217, 11.821], [8.263, 11.936, 2.453], [4.915, 9.737, 10.733], [14.377, 12.844, 5.72], [12.097, 0.844, 2.956], [4.359, 9.156, 12.935], [6.317, 2.294, 0.186], [8.766, 5.353, 0.084], [0.744, 9.863, 10.215], [6.561, 4.655, 2.967], [9.694, 12.635, 13.543], [9.587, 9.041, 14.371]]}}, "structure_relaxed_by_dft": {"cubic_cell_side_angstrom": 14.438, "positions_angstrom": {"Ge": [[4.875, 7.642, 5.067], [7.218, 0.49, 7.302], [8.496, 2.771, 13.618], [2.491, 1.261, 3.671], [14.36, 1.306, 2.157], [5.066, 1.652, 5.038], [1.794, 7.318, 3.299], [5.477, 5.972, 10.736], [1.029, 11.499, 11.849], [7.269, 6.585, 3.722], [5.006, 3.508, 13.254], [13.86, 5.342, 11.001], [9.786, 4.831, 1.993], [9.599, 12.438, 6.67], [11.844, 2.311, 1.064], [2.103, 9.857, 5.578], [10.542, 1.323, 7.047], [5.066, 3.296, 8.157], [2.798, 4.085, 10.56], [13.25, 8.55, 5.084], [13.068, 3.313, 8.119]], "S": [[5.69, 8.004, 2.992], [3.277, 6.259, 10.79], [6.076, 5.423, 12.836], [13.644, 13.09, 14.351], [3.095, 3.592, 14.434], [2.156, 12.084, 5.763], [11.398, 11.785, 7.85], [6.81, 6.866, 5.915], [8.545, 8.555, 13.793], [8.585, 2.212, 7.607], [12.286, 10.379, 4.186], [8.349, 2.591, 11.349], [0.386, 8.909, 6.64], [3.115, 0.824, 5.766], [13.887, 2.132, 0.133], [2.91, 3.799, 8.346], [11.997, 2.4, 9.863], [6.755, 0.216, 5.123], [10.368, 14.169, 5.472], [11.822, 8.336, 8.288], [4.231, 2.555, 11.375], [13.517, 11.096, 0.172], [4.48, 1.922, 2.895], [7.004, 11.013, 4.942], [0.885, 2.797, 3.526], [8.564, 0.609, 11.039], [7.949, 12.968, 8.09], [2.253, 9.495, 3.385], [8.939, 10.676, 5.399], [1.234, 1.096, 8.911], [3.029, 12.363, 11.246], [11.956, 4.42, 1.826], [6.468, 4.729, 9.161]], "Se": [[8.642, 3.293, 3.369], [0.414, 7.23, 12.017], [11.771, 4.894, 12.125], [13.759, 5.533, 8.618], [5.276, 0.95, 8.577], [0.267, 1.912, 7.12], [5.655, 13.139, 2.128], [0.786, 3.51, 11.615], [5.227, 10.019, 0.297], [1.135, 10.394, 13.981], [3.56, 4.837, 1.734], [13.909, 6.873, 3.526], [9.793, 8.046, 12.046], [13.874, 13.278, 12.127], [9.524, 6.978, 3.048], [13.282, 8.861, 11.357], [2.589, 12.308, 9.053], [7.165, 12.063, 12.322], [5.637, 3.756, 5.923], [11.689, 0.404, 8.956], [6.552, 8.082, 10.435], [10.546, 10.014, 8.896], [4.194, 9.327, 6.581], [2.412, 6.82, 1.067], [11.586, 6.99, 13.163], [13.822, 11.83, 3.549], [3.926, 11.838, 1.085], [1.564, 14.043, 2.236], [3.063, 6.065, 4.887], [10.308, 11.678, 14.054], [11.352, 7.615, 6.242], [11.581, 3.301, 6.247], [0.513, 13.429, 8.962], [10.1, 1.194, 14.367], [6.529, 14.064, 11.371], [7.297, 11.632, 2.741], [4.786, 9.586, 10.792], [0.034, 12.705, 5.662], [12.174, 0.763, 2.843], [4.049, 9.064, 12.992], [6.398, 1.997, 0.002], [8.88, 5.014, 14.25], [0.289, 10.169, 10.007], [6.67, 4.463, 2.803], [8.222, 12.698, 14.35], [9.908, 9.642, 0.708]]}}, "run_times": ["melt and quench on a learned NEP in LAMMPS, and an anneal on PET-MAD-S 1.6, 6 runs (100 atoms): 739 to 823 s each on 4 vCPUs (Intel Xeon).", "r²SCAN+rVV10 relaxation in VASP, 6 runs (100 atoms): 547 to 1,939 s each on 16 vCPUs (AMD EPYC).", "r²SCAN response to a field in VASP, 4 runs (100 atoms): 1,696 to 2,679 s each on 16 vCPUs (AMD EPYC).", "r²SCAN+rVV10 force constants in VASP, 4 runs (100 atoms): 680 to 751 s each on 16 vCPUs (AMD EPYC).", "r²SCAN+rVV10 elastic constants in VASP, 6 runs (100 atoms): 1,121 to 1,909 s each on 16 vCPUs (AMD EPYC, Intel Xeon).", "HSE06 levels in VASP, 4 runs (100 atoms): 181 to 259 s each on 16 vCPUs (AMD EPYC, Intel Xeon).", "r²SCAN optical spectrum in VASP, 4 runs (100 atoms): 698 to 870 s each on 16 vCPUs (AMD EPYC)."]}